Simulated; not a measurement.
{"formula": "AgAu6Zn6", "space_group": "P6/mmm", "property": "electric field gradients and quadrupole couplings", "method": {"name": "r²SCAN", "program": "dft", "known_error": "In our tests on 74 crystals, 83 quadrupole couplings of various elements lay typically 10% from the measured ones, and within 25% four times in five, though small ones can be far off."}, "notes": ["The gradients are for atoms at rest. Vzz is the tensor's principal value of largest size. A coupling is the size of eQVzz/h, for the isotope's tabulated quadrupole moment Q (Stone, IAEA, INDC(NDS)-0833, 2021). A site's number counts its element's sites in the structure's order. The gradients are calculated with harder PAW data than usual, which can change the gradients at elements other than Au by about a tenth.", "Spin–orbit coupling is left out, which can move the gradients at and beside Au. In our tests it moved some heavy elements' by next to nothing, and Bi's in Bi₂Se₃ by over half."], "caution": "Some of these results are doubtful; see the notes after them.", "structure": {"cell": {"a": 5.234, "c": 8.884}, "sites": [["Ag", "1a", 0, 0, 0], ["Au", "2c", "1/3", "2/3", 0], ["Au", "2d", "1/3", "2/3", 0.5], ["Au", "2e", 0, 0, 0.337], ["Zn", "6i", 0.5, 0, 0.2475]], "relaxed_in": "r²SCAN", "starting_structure": "a calculated one from the Alexandria database"}, "values": {"sites": {"Ag": {"Vzz_1e21_V_per_m2": null}, "Zn": {"Vzz_1e21_V_per_m2": 2.61, "asymmetry": 0.46, "isotope": "67Zn", "quadrupole_coupling_size_MHz": 7.71, "highest_NQR_line_MHz": 2.23}}}, "ground_state": {"method": "r²SCAN", "program": "dft", "energy_above_hull_meV_per_atom": 62, "magnetic_order": "none"}, "notes_on_the_results": {"notes": ["In 10²¹ V/m², Vzz comes out as +0.92 (asymmetry 0.00) at Ag. That isn't given as a value, since it changes much with the k-points.", "At Au2, a coarser mesh of k-points changes the gradient by 11%.", "At Au3, a coarser mesh of k-points changes the gradient by 25%.", "By Löwdin's projections, Au1's d orbitals hold 9.79 electrons, and dxy + dx²−y² − (dxz + dyz)/2 − dz² is +0.04, with z along the axis of Vzz; Au2's d orbitals hold 9.80 electrons, and dxy + dx²−y² − (dxz + dyz)/2 − dz² is +0.04, with z along the axis of Vzz; Au3's d orbitals hold 9.80 electrons, and dxy + dx²−y² − (dxz + dyz)/2 − dz² is −0.01, with z along the axis of Vzz. These counts move charge from anions to cations, so they compare only between sites with like neighbours, and to about 0.03 electron. A positive imbalance makes Vzz more positive, but uneven p orbitals, which aren't counted, often outweigh it.", "At Zn, a coarser mesh of k-points may change the gradient by up to a quarter, or by 0.04 × 10²¹ V/m² where it is small."]}, "run_times": {"this_property": ["r²SCAN single point with electric field gradients (13 atoms, 1,008 k-points, 800 eV cutoff): 17 s on 16 vCPUs (AMD EPYC).", "r²SCAN single point with electric field gradients (13 atoms, 600 k-points, 800 eV cutoff): 2.2 min on 4 vCPUs (Intel Xeon).", "r²SCAN single point (13 atoms, 600 k-points): 42 s on 4 vCPUs (Intel Xeon).", "Together these used 16 vCPU-minutes."]}}